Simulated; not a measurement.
{"material": "amorphous Ge₂₉Sb₁₄Se₅₇", "nominal_atomic_percent": {"Ge": 29.0, "Sb": 14.0, "Se": 57.0}, "how_its_cells_were_made": "A learned potential (a NEP) cooled 6 melts of about 100 atoms (starting temperature 1200 K) at 0.7 K/ps, under 0.3 GPa, and another, PET-MAD, annealed them. VASP, in r²SCAN+rVV10 without spin, then relaxed each glass's atoms and volume at 0 K. The melts were cooled under a load, which was chosen to bring six trial glasses near their measured densities. So fast a quench leaves more disorder than a real glass has, and the composition may really crystallise or unmix.", "cells": 6, "density": {"method": "The volume that VASP's r²SCAN+rVV10 gave after the learned potential's quench.", "known_error": "It was about 4% under the measured density in 32 chalcogenide glasses and films.", "g_per_cm3": 4.81}, "thermal_conductivity": {"method": "Calculated by the harmonic theory of Allen and Feldman, in r²SCAN+rVV10 without spin, by our plane-wave PAW DFT code. That relaxed each cell's atoms again at its volume, to 0.003 eV/Å, and found its force constants by perturbation theory, at 300 eV and Γ. They were interpolated to 4×4×4 wavevectors, with the long-ranged forces of the Born charges. Those forces are left out in cell 2, where the filled and empty levels at that k-point, which may be a defect's, lie within 0.5 eV, and the levels there are smeared by 0.05 eV. A mode's diffusivity sums its couplings to the others by the heat flux, and we gave that sum's delta function a Gaussian's standard deviation of 0.38 to 0.39 meV, which is four spacings of the lower half of the modes. The modes have Bose–Einstein statistics, and the structure is frozen at every temperature. Anharmonicity, the long free paths of sound waves, any electrons' heat and a film's interfaces are left out.", "known_error": "It usually reads low, and it failed its check on changes. For about 35 chalcogenide glasses and films at room temperature, it gave a median of about 0.75 of the measured value, and 0.6 to 1.15 for eight in ten. Most bulk selenides read about 0.7, as did Ge₂Sb₂Te₅, the best-measured film, while one laboratory's films and two Te-rich glasses mostly read high. It followed the changes among bulk Ge–Ga–Se glasses, but among like tellurides it did worse than assuming none. Other temperatures are unchecked, and many such glasses soften or crystallise below 600 K.", "numerical_tests": "In tests on about ten chalcogenide cells, another k-point moved the value at 300 K by up to 4%, and the recommended 500 eV by about 1% at most. Leaving out the Born charges' forces lowered it by 2 to 6%. VASP's force constants, with our own sum, gave 7% more in one cell. Twice the atoms moved GeSe₂'s by −1 ± 3%.", "at_300_k_w_per_m_k": 0.173, "its_standard_error_over_the_cells": 0.006, "by_cell_at_300_k_w_per_m_k": {"1": 0.165, "2": 0.167, "3": 0.171, "4": 0.2, "5": 0.173, "6": 0.16}, "thermal_diffusivity_at_300_k_mm2_per_s": 0.125, "by_temperature_w_per_m_k": {"100 K": 0.155, "150 K": 0.165, "200 K": 0.169, "250 K": 0.171, "300 K": 0.173, "400 K": 0.174, "500 K": 0.174, "600 K": 0.175}}, "minimum_thermal_conductivity": {"method": "Cahill and Pohl's formula, for comparison, with the speeds of sound from Voigt's averages of VASP's r²SCAN+rVV10 elastic constants. For those a learned potential proposed how the ions follow a strain.", "known_error": "It reads high. For about 35 chalcogenides, the value at 300 K was a median 1.3 times the measured one, and 1.1 to 2.1 for eight in ten. Such cells' Young's moduli average about 14% under the measured ones, so the speeds are probably a little low.", "longitudinal_and_transverse_speeds_km_per_s": [2.5, 1.39], "at_300_k_w_per_m_k": 0.31, "at_high_temperature_w_per_m_k": 0.31}, "thermodynamics": {"method": "Our harmonic sums over the same r²SCAN+rVV10 modes of our DFT code, at constant volume.", "known_error": "They weren't checked against measurements. They leave out anharmonicity, expansion, the glass transition and the configurational entropy.", "heat_capacity_j_per_g_k": {"100 K": 0.214, "150 K": 0.253, "200 K": 0.271, "250 K": 0.281, "300 K": 0.286, "400 K": 0.292, "500 K": 0.295, "600 K": 0.296}, "vibrational_entropy_at_300_k_j_per_k_and_mole_of_atoms": 41.5, "zero_point_energy_mev_per_atom": 25.5}, "vibrations": {"method": "Our sums over the same harmonic r²SCAN+rVV10 modes and Allen–Feldman diffusivities of our DFT code, with the cells pooled. A participation ratio is 1 where all atoms share a mode's energy equally.", "known_error": "They weren't checked against measurements. In four cells of various glasses, VASP's wavenumbers agreed within about 5 cm⁻¹ (root mean square). So small a cell describes the lowest band poorly, and overstates a localised mode's participation ratio.", "columns": ["per cent of the modes", "their mean diffusivity in mm²/s", "per cent of the conductivity at 300 K", "their mean participation ratio at Γ", "per cent of the infrared intensity at Γ, by the Born charges of cells 1, 3, 4, 5 and 6"], "by_wavenumber_per_cm": {"0 to 20": [1.9, 0.566, 8.8, 0.35, 0.3], "20 to 40": [7.6, 0.325, 20.6, 0.46, 2.1], "40 to 60": [10.8, 0.236, 21.1, 0.48, 3.5], "60 to 80": [11.6, 0.175, 16.8, 0.47, 4.8], "80 to 100": [11.1, 0.131, 12.0, 0.44, 6.8], "100 to 120": [8.4, 0.1, 6.9, 0.38, 5.5], "120 to 140": [5.5, 0.062, 2.8, 0.27, 5.8], "140 to 160": [4.2, 0.038, 1.3, 0.14, 7.2], "160 to 180": [5.5, 0.044, 1.9, 0.16, 12.6], "180 to 200": [8.2, 0.05, 3.2, 0.21, 12.9], "200 to 220": [7.0, 0.037, 2.0, 0.18, 7.8], "220 to 240": [3.5, 0.021, 0.6, 0.1, 6.3], "240 to 260": [4.5, 0.026, 0.9, 0.1, 8.7], "260 to 280": [4.4, 0.022, 0.7, 0.11, 6.1], "280 to 300": [3.9, 0.013, 0.4, 0.06, 6.0], "300 to 320": [1.8, 0.015, 0.2, 0.06, 3.4], "320 to 340": [0.1, 0.005, 0.0, 0.02, 0.3]}}, "dielectric_response": {"method": "Perturbation theory in r²SCAN+rVV10 by our DFT code, on one shifted k-point, with the ions' part from the harmonic modes at Γ. One soft mode can dominate that part in a cell, so these are medians over cells 1, 3, 4, 5 and 6.", "known_error": "These weren't checked against measurements, and defect levels in a quenched cell's gap can inflate them. In 99 chalcogenide cells the electronic constant was a median 6% above that of a method in VASP, and the static one 9%. In cells 1, 3 and 4, the program warned that the k-points may be too few for this response.", "electronic_dielectric_constant": 10.1, "static_dielectric_constant": 19.2, "mean_born_charges_e": {"Ge": 2.31, "Sb": 2.41, "Se": -1.77}}, "run_times": ["r²SCAN+rVV10 relaxation, perturbation theory with a field and Allen–Feldman sums in our DFT code, 5 runs (100 atoms): 1,021 to 1,272 s each on 16 vCPUs (AMD EPYC).", "r²SCAN+rVV10 relaxation, perturbation theory and Allen–Feldman sums in our DFT code (100 atoms): 888 s on 16 vCPUs (AMD EPYC)."]}